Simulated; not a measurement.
{"formula": "SrBi6O4(PO4)4", "space_group": "P-1", "property": "point defect", "of": {"defect": "F on O's site", "site": ["O", "2i", 0.3226, 0.9057, 0.9011]}, "method": {"name": "HSE06 supercell at one k-point, with the atoms held where r²SCAN left them after a search in PBEsol, and corrected for its size", "program": "VASP 6.6.1, with our DFT code for the band gap and the permittivities, and pydefect 0.10.1 for the correction", "known_error": "Twenty donors' levels were 0.13 eV from measured ones on average, but the eight deeper than 0.1 eV were 0.3 off and the worst 1.2."}, "notes": ["Only the nearest neighbours are listed, so longer bonds may be left out.", "In such a compound of Bi, HSE06's gap may be too wide as well as too narrow, and the levels' depths err with it.", "The remaining notes are on the crystal's structure and ground state.", "With spin–orbit coupling a gap in r²SCAN is usually too narrow, so it needn't be nearer the real one than the gap without."], "values": {"host_band_gap_eV": 4.93, "stable_charges": [1, -1], "further_charges_may_be_stable": true, "transition_levels": [{"charges": "+1/-1", "above_valence_band_eV": 3.75, "below_conduction_band_eV": 1.18}]}, "structure": {"cell": {"a": 6.979, "b": 7.625, "c": 9.215, "alpha": 107.25, "beta": 93.22, "gamma": 112.18}, "sites": [["Sr", "1a", 0, 0, 0], ["Bi", "2i", 0.1941, 0.6954, 0.6731], ["Bi", "2i", 0.3322, 0.1262, 0.5102], ["Bi", "2i", 0.4352, 0.7892, 0.0837], ["P", "2i", 0.0475, 0.2684, 0.7581], ["P", "2i", 0.3456, 0.3982, 0.2576], ["O", "2i", 0.0477, 0.7891, 0.4142], ["O", "2i", 0.1228, 0.8269, 0.1556], ["O", "2i", 0.1288, 0.261, 0.2782], ["O", "2i", 0.1493, 0.5005, 0.8333], ["O", "2i", 0.2123, 0.1779, 0.76], ["O", "2i", 0.3226, 0.9057, 0.9011], ["O", "2i", 0.353, 0.3261, 0.0844], ["O", "2i", 0.3737, 0.6196, 0.314], ["O", "2i", 0.4449, 0.9702, 0.6343], ["O", "2i", 0.4805, 0.6218, 0.6457]], "relaxed_in": "r²SCAN", "starting_structure": "a measured one from the Crystallography Open Database"}, "ground_state": {"method": "r²SCAN", "program": "our DFT code", "energy_above_hull_meV_per_atom": 0, "magnetic_order": "none"}, "notes_on_the_results": {"notes": ["Charges from +1 to −1 were calculated, in a supercell of 93 atoms whose images lie 10.1 Å apart. There, at one mean-value k-point, away from Γ, VASP relaxed 13 defect structures with PBEsol, and then, with r²SCAN, the best at each charge that the defect held. A relaxation stops, often at its first step in the second functional, once it is predicted to gain under 4 meV more in the first or 8 meV in the second, and that gain is counted. One that runs out of steps may have up to 50 meV left. The size correction (after Kumagai and Oba) uses a static permittivity of 17 to 58 by axis. Of three sites it is on the one that is lowest at a charge of +1, by 0.65 and 0.72 eV in PBEsol. Its other charges were started only there, and on another site its levels may differ. Of the ten sites that O has, only three were calculated.", "VASP then ran HSE06 on three of the defect's structures and on the perfect cell, with the atoms held. Those are the states that were stable in r²SCAN or might become so, and the hybrid hasn't tested any other charge. The valence-band top is the perfect cell's highest level, moved by r²SCAN's step from its k-point to the true top, and the gap of 4.9 eV is HSE06's by our DFT code. These values leave out spin–orbit coupling, which narrows the ground state's gap by 0.55 eV.", "As the Fermi level rises through the gap, the defect's charge goes from +1 to −1. (+1/−1) lies 3.75 eV above the valence-band top and 1.18 eV below the conduction-band bottom. It takes more than one electron at once, but there the charge 0 lies 0.08 eV higher, so near that a negative U isn't shown.", "Counting from the valence-band top, the study from r²SCAN's energies, in the same gap, has (+1/−1) at 3.78 eV.", "At a charge of +1, it has 2 Bi at 2.21 to 2.46 Å, 1 Sr at 2.64 Å and 3 O at 2.65 to 2.68 Å, where O had 3 Bi at 2.12 to 2.35 Å, 3 O at 2.60 to 2.77 Å and 1 Sr at 2.74 Å (of which 1 Bi is now 2.77 Å away). At a charge of −1, it has 3 Bi at 2.32 to 2.71 Å, 1 Sr at 2.43 Å and 3 O at 2.51 to 2.81 Å, where O had 3 Bi at 2.12 to 2.35 Å, 1 O at 2.60 Å and 1 Sr at 2.74 Å, and lies 0.4 Å off the site.", "The remaining notes are on the crystal's structure and ground state.", "Without spin–orbit coupling, a wide gap in r²SCAN of an oxide of Bi is typically within about 10% of the measured edge of absorption."]}, "run_times": {"this_property": ["Our DFT code, r²SCAN single point (31 atoms, 24 k-points): 7 s on 16 vCPUs (AMD EPYC).", "Our DFT code, HSE06 single point with band energies (31 atoms, 18 k-points, bands at 4 k-points): 3.6 min on 16 vCPUs (AMD EPYC).", "Our DFT code, r²SCAN single point with band energies (31 atoms, 60 k-points, bands at 4 k-points): 19 s on 16 vCPUs (AMD EPYC).", "Our DFT code, r²SCAN DFPT Γ-point phonons, permittivity and Born charges with their ground state (31 atoms, 24 k-points, further k-points of its own for the field's response): 2.0 min on 16 vCPUs (AMD EPYC).", "pydefect, finite-size charge corrections, 14 runs: 2 to 3 s each on 4 vCPUs, summing to 31 s.", "Its runs, timed or not, include those on the perfect crystal, and the semilocal search for the defect's structures."]}}